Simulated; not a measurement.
{"formula": "Sc2GeTe", "space_group": "R-3m", "property": "plasma frequency and Fermi velocity", "method": {"name": "r²SCAN", "program": "The DFT code and BoltzTraP2 26.3.1", "known_error": "In our tests on 28 metals, its plasma frequencies missed the measured ones by 13% in the median and were mostly too high, most of all in the magnets Fe and FeSn, at 1.7 and 2.6 times the measured."}, "notes": ["BoltzTraP2 interpolated the bands from 213 irreducible k-points. The sums over the Fermi surface are at 300 K, without spin–orbit coupling. The plasma frequency is Drude's, unscreened. All electrons are taken to have one mean free path λ, which isn't calculated. Correlations that make electrons heavier are left out."], "caution": "The crystal's structure or ground state is in some doubt; see the notes after the results.", "values": {"plasma_frequency_eV": 2.19, "rms_fermi_velocity_1e5_m_per_s": 5.77, "resistivity_times_mean_free_path_1e-16_ohm_m2": 59.8, "lowest_plasma_frequency_eV": 2.08, "highest_plasma_frequency_eV": 2.24, "resistivity_times_mean_free_path_along_best_axis_1e-16_ohm_m2": 57.5, "resistivity_times_mean_free_path_along_worst_axis_1e-16_ohm_m2": 65.0}, "structure": {"cell": {"a": 4.013, "c": 20.126}, "sites": [["Sc", "6c", 0, 0, 0.2612], ["Ge", "3a", 0, 0, 0], ["Te", "3b", 0, 0, 0.5]], "relaxed_in": "r²SCAN", "starting_structure": "a calculated one from the Alexandria database"}, "ground_state": {"method": "r²SCAN", "program": "dft", "energy_above_hull_meV_per_atom": 20, "magnetic_order": "none"}, "notes_on_the_results": {"notes": ["The plasma frequency is 2.24 eV in the ab plane and 2.08 along c, with a root mean square of 2.19. On their own k-mesh, these sums have 0.13 states per eV and atom at the Fermi level.", "The resistivity times λ is 57.5 × 10⁻¹⁶ Ω m² in the ab plane and 65.0 along c, with a harmonic mean of 59.8.", "The remaining notes are on the crystal's structure and ground state.", "The crystal lies 20 meV per atom above another structure of this formula, one built by analogy with a form of Sc₂CTe, in space group P6_3/mmc."]}, "run_times": {"this_property": ["r²SCAN single point with band energies, 3 runs (4 atoms, 500 k-points): from 9 s (bands at 98 k-points) to 12 s (bands at 320 k-points) on 4 vCPUs (AMD EPYC), summing to 33 s.", "BoltzTraP2, band interpolation and Boltzmann transport, 2 runs (4 atoms, 4 bands): 4 s (98 irreducible k-points) and 4 s (213 irreducible k-points) on 4 vCPUs (AMD EPYC).", "Together these used 2.7 vCPU-minutes."]}}